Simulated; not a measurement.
{"formula": "C12H18O7", "space_group": "P-1", "property": "refractive index and optical absorption", "method": {"name": "r²SCAN+rVV10 by independent particles, moved to HSE06's gap, without excitons, local fields, phonons or spin–orbit coupling", "program": "dft", "known_error": "In our tests on three crystals of molecules or rare-gas atoms the refractive index was 6 to 9% too high, partly because their relaxed cells are denser than the measured ones."}, "notes": ["Local fields, which are strong in a molecule or a molecular ion, would lower the index most along its bonds, and can halve the birefringence, though they hardly changed a carbonate's.", "The onsets rest on HSE06's gap, which is too narrow in such crystals, and leave out excitons, which lower a real edge and so take back much of that error, or reverse it. In our two tests, that gap lay 0.3 and 0.4 eV above the measured edge of absorption.", "Coordinates of k are in the reciprocal axes of the conventional cell.", "The remaining notes are on the crystal's structure and ground state.", "In a crystal of molecules, the gap in r²SCAN+rVV10 was typically 35 to 45% narrower than by G₀W₀ in our tests."], "values": {"refractive_index_at_long_wavelengths": 1.56, "electronic_permittivity": 2.43, "refractive_index_at_589_nm": 1.57, "refractive_index_at_589_nm_by_polarisation": {"nearly perpendicular to the ab plane": 1.52, "at 7° from a": 1.55, "at 4° from b": 1.64}, "birefringence_at_long_wavelengths": 0.117, "birefringence_at_589_nm": 0.123, "abbe_number": 63, "onset_of_direct_absorption_at_1_per_μm_eV": 5.56, "onset_above_band_gap_eV": 0.04, "onset_of_direct_absorption_at_10_per_μm_eV": 7.58, "direct_absorption_at_589_nm_per_μm": 0, "efficiency_of_an_ideal_solar_cell_0.5_μm_thick_by_direct_absorption_percent": 0.0}, "structure": {"cell": {"a": 7.75, "b": 9.447, "c": 9.807, "alpha": 71.11, "beta": 73, "gamma": 88.83}, "sites": [["C", "2i", 0.0059, 0.1577, 0.2008], ["C", "2i", 0.0967, 0.7262, 0.8884], ["C", "2i", 0.1128, 0.3833, 0.6085], ["C", "2i", 0.1244, 0.9521, 0.6555], ["C", "2i", 0.113, 0.0697, 0.1037], ["C", "2i", 0.1377, 0.2366, 0.2473], ["C", "2i", 0.369, 0.3708, 0.6953], ["C", "2i", 0.3768, 0.1226, 0.88], ["C", "2i", 0.3754, 0.785, 0.3622], ["C", "2i", 0.4044, 0.2126, 0.3188], ["C", "2i", 0.4055, 0.6668, 0.1598], ["C", "2i", 0.4932, 0.2612, 0.7635], ["H", "2i", -0.0043, 0.3528, 0.0098], ["H", "2i", 0.0063, 0.3015, 0.6239], ["H", "2i", 0.0517, 0.037, 0.5941], ["H", "2i", 0.0608, 0.4602, 0.6702], ["H", "2i", 0.1712, 0.6634, 0.8172], ["H", "2i", 0.1913, 0.7836, 0.9201], ["H", "2i", 0.1743, 0.4449, 0.4886], ["H", "2i", 0.1972, 0.891, 0.5821], ["H", "2i", 0.2208, 1.0092, 0.6859], ["H", "2i", 0.2853, 0.8626, 0.315], ["H", "2i", 0.2971, 0.6864, 0.4515], ["H", "2i", 0.3438, 0.2332, 0.4251], ["H", "2i", 0.3169, 0.7458, 0.1123], ["H", "2i", 0.3244, 0.566, 0.2424], ["H", "2i", 0.4672, 0.3178, 0.2314], ["H", "2i", 0.4493, 0.8414, 0.4117], ["H", "2i", 0.5029, 0.1296, 0.3294], ["H", "2i", 0.5003, 0.3656, 0.93], ["O", "2i", 0.0883, 0.9388, 0.1253], ["O", "2i", 0.1232, 0.3594, 0.2605], ["O", "2i", 0.2452, 0.2963, 0.6682], ["O", "2i", 0.2437, 0.1675, 0.9829], ["O", "2i", 0.2686, 0.149, 0.2768], ["O", "2i", 0.3814, 0.505, 0.6676], ["O", "2i", 0.3978, -0.0046, 0.8857]], "relaxed_in": "r²SCAN+rVV10", "starting_structure": "a measured one from the Crystallography Open Database"}, "ground_state": {"method": "r²SCAN+rVV10", "program": "dft", "energy_above_hull_meV_per_atom": 182, "magnetic_order": "none"}, "notes_on_the_results": {"notes": ["Every transition is moved up by 1.36 eV, which makes the least direct gap 5.52 eV, as in HSE06. That is also its band gap.", "The transition across r²SCAN+rVV10's least direct gap, at the zone-boundary point k = (0, 0.5, 0.5), is weak: its Kane energy 2|p|²/m is 0.07 eV, as a mean over polarisations. The first transition at that point whose mean Kane energy is 1 eV or more lies 2.55 eV higher.", "Some polarisation reaches 1 per μm at 5.52 eV, and at 6.85 eV all of them do, a spread of 1.33 eV. The first polarisation lies at 23° from c and the last nearly perpendicular to the bc plane, 75° apart. In between, the strongest absorption falls back to 0.74 per μm, at 6.72 eV.", "Up to 13 eV, the mean ε₂, smoothed by 0.1 eV, has peaks of 0.28 at 6.2 eV, 2.3 at 8.2 eV, 1.6 at 9.4 eV and 1.9 at 10.1 eV.", "The remaining notes are on the crystal's structure and ground state.", "Its volume ends 8% smaller than in the measured structure from which it began. The calculation leaves out thermal and zero-point expansion."]}, "run_times": {"this_property": ["HSE06 single point with band energies (74 atoms, 12 k-points, bands at 6 k-points): 28 s on 32 vCPUs (Intel Xeon).", "r²SCAN+rVV10 single point with independent-particle optics (74 atoms, 36 k-points, 274 bands, k·p interpolation between the k-points): 59 s on 16 vCPUs (AMD EPYC).", "r²SCAN+rVV10 single point with independent-particle optics (74 atoms, 36 k-points, 1 k-point for the optics, 107 empty bands): 39 s on 16 vCPUs (AMD EPYC).", "Together these used 41 vCPU-minutes."]}}